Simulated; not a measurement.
{"formula": "LaTi2O5", "space_group": "Pmmn", "property": "Bader charges", "method": {"name": "r²SCAN+U (U = 1.4 eV on Ti), with Bader's analysis of the density", "program": "our DFT code", "known_error": "In our tests on over 100 crystals, our DFT code's and VASP's mean charges of an element differed by 0.01 e in the median, and by about 0.3 e at most, in perchlorates, where our DFT code's match a calculation with all the electrons."}, "notes": ["Sites are numbered by element in the order of the structure's list, and are given only where an element's atoms differ by 0.05 e or more.", "A Bader charge is not an oxidation state: in a salt it's usually smaller, and in an alloy it also counts how the atoms share the space.", "Our own script averages the atoms' charges, and gives any maximum of the density on a bond between two like atoms of a non-metal or metalloid to those atoms.", "Electrons between the atoms, as in an electride, count as an atom's unless the density has a maximum there.", "The remaining notes are on the crystal's structure and ground state.", "r²SCAN+U can choose the wrong magnetic order, or give one to a crystal that really has none.", "A U can give moments to a compound with one d electron that really has none, as it does the metal SrVO₃, and VO₂, whose ions really pair."], "caution": "The crystal's structure or ground state is in some doubt; see the notes after the results.", "values": {"mean_charges_e": {"La": 2.2, "Ti": 2.16, "O": -1.3}, "charges_of_unlike_sites_e": {"O1": -1.32, "O2": -1.35, "O3": -1.25}, "mean_basin_volumes_Å3": {"La": 18.1, "Ti": 8.2, "O": 14.7}}, "structure": {"origin_choice": 2, "cell": {"a": 3.753, "b": 11.694, "c": 4.918}, "sites": [["La", "2a", 0.25, 0.25, 0.1422], ["Ti", "4e", 0.25, 0.5931, 0.389], ["O", "2b", 0.25, 0.75, 0.5261], ["O", "4e", 0.25, 0.0783, 0.4719], ["O", "4e", 0.25, 0.6258, 0.0365]], "relaxed_in": "r²SCAN+U (U = 1.4 eV on Ti)", "starting_structure": "a calculated one from the Alexandria database"}, "ground_state": {"method": "r²SCAN+U", "program": "our DFT code", "energy_above_hull_meV_per_atom": 78, "magnetic_order": "antiferromagnetic"}, "notes_on_the_results": {"notes": ["The remaining notes are on the crystal's structure and ground state.", "The crystal lies 78 meV per atom above another structure of this formula, one built by analogy with a form of LaMn₂O₅, in space group Pba2.", "The crystal comes out as a metal with its U, which suits insulators: a U favours moments, and an order of charges or orbitals that would open a gap can be missed."]}, "run_times": {"this_property": ["Our DFT code, r²SCAN+U single point with Bader charges (32 atoms, 256 k-points, spin-polarised): 3.5 min on 16 vCPUs (Intel Xeon)."]}}